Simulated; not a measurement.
{"series": "Wet etching by water, with 3 further water molecules: Ge–H, with SiH₃ or GeH₃ on the centre", "what_changes": "the number of GeH₃ groups on the centre", "about": "These values are gathered from the members' own records, and the series may have further members that aren't given here. A pair of members is compared in the methods that have both. The methods disagree on it if two put it in opposite orders, each by more than any stated margin, and it's otherwise too close to tell if one is within that margin. Signs are counted likewise. A percentage is null where the mean size is within the margin. Agreement between methods doesn't show that they're right.", "quantities": [{"quantity": "the free-energy barrier at 25 °C, in kJ/mol, as the largest rise from the separate reactants, their complex or an intermediate", "methods_and_checks": ["Each cluster is a free molecule, whose name gives the bond that breaks after a dash, or as atoms 1 and 2 of its SMILES, and one step's rate isn't a film's etch rate. The functionals' values are def2-TZVPD single points by PySCF 2.15.1, in SMD water unless another continuum is named, on B3LYP-D4's structures, which a learned potential proposed, and with B3LYP-D4's vibrations. Any CCSD(T) is Psi4 1.11's DLPNO, with MP2's correction to the basis limit and ωB97M-V's solvation. The separate reactants are the cluster alone, and the etchant with its waters, each at 1 mol/L but for water, which is pure. Every method's barrier is along the path whose top is the lowest found by ωB97M-V, though it may start from a minimum beside that path, and every method's highest free energy is on that same path, which needn't be the lowest by the other methods. These calculations missed their check against measurements. ωB97M-V's barriers are 13 kJ/mol (17%) off on average for molecules in water, and order 49 of 53 clearly different pairs rightly, but its differences are about as far off as the measured ones are large. Against films' etch rates it's 27 kJ/mol (30%) off for Si, Ge and their compounds, and 44 (54%) too low for metals' oxides. It orders only 24 of 35 clear pairs of films rightly, and wrongly makes nitride faster than silica in dilute HF, and Ge slower than Si in H₂O₂."], "members": [{"member": "Ge(SiH₃)₃–H", "note": "Direct.", "ωB97M-V": 196.5, "PBE0-D3(BJ)": 187.9, "r²SCAN-D4": 181.5, "LC-ωPBE-D3(BJ)": 199.3, "CCSD(T)": 216.3, "ωB97M-V in C-PCM": 219.5}, {"member": "Ge(GeH₃)(SiH₃)₂–H", "note": "Direct.", "ωB97M-V": 193.9, "PBE0-D3(BJ)": 184.1, "r²SCAN-D4": 177.2, "LC-ωPBE-D3(BJ)": 197.0, "ωB97M-V in C-PCM": 218.5}, {"member": "Ge(GeH₃)₂(SiH₃)–H", "note": "Direct.", "ωB97M-V": 195.3, "PBE0-D3(BJ)": 187.0, "r²SCAN-D4": 176.1, "LC-ωPBE-D3(BJ)": 197.8, "ωB97M-V in C-PCM": 212.4}, {"member": "Ge(GeH₃)₃–H", "note": "Direct.", "ωB97M-V": 197.5, "PBE0-D3(BJ)": 188.5, "r²SCAN-D4": 177.2, "LC-ωPBE-D3(BJ)": 199.7, "ωB97M-V in C-PCM": 211.3}], "agreement": {"margin": 4.0, "all methods": {"on_each_member's_sign": {"agree": 4, "disagree": 0}, "on_each_pair's_order": {"agree": 0, "disagree": 1, "too_close_to_tell": 5}}, "PBE0-D3(BJ) against ωB97M-V": {"on_each_member's_sign": {"agree": 4, "disagree": 0}, "on_each_pair's_order": {"agree": 0, "disagree": 0, "too_close_to_tell": 6}, "mean_difference": -8.93, "mean_absolute_difference_as_percent_of_the_mean_size": 4.6, "mean_absolute_difference_in_changes_between_members_as_percent_of_their_mean_size": null}, "r²SCAN-D4 against ωB97M-V": {"on_each_member's_sign": {"agree": 4, "disagree": 0}, "on_each_pair's_order": {"agree": 0, "disagree": 0, "too_close_to_tell": 6}, "mean_difference": -17.8, "mean_absolute_difference_as_percent_of_the_mean_size": 9.1, "mean_absolute_difference_in_changes_between_members_as_percent_of_their_mean_size": null}, "LC-ωPBE-D3(BJ) against ωB97M-V": {"on_each_member's_sign": {"agree": 4, "disagree": 0}, "on_each_pair's_order": {"agree": 0, "disagree": 0, "too_close_to_tell": 6}, "mean_difference": 2.65, "mean_absolute_difference_as_percent_of_the_mean_size": 1.4, "mean_absolute_difference_in_changes_between_members_as_percent_of_their_mean_size": null}, "ωB97M-V in C-PCM against ωB97M-V": {"on_each_member's_sign": {"agree": 4, "disagree": 0}, "on_each_pair's_order": {"agree": 0, "disagree": 0, "too_close_to_tell": 6}, "mean_difference": 19.6, "mean_absolute_difference_as_percent_of_the_mean_size": 10.0, "mean_absolute_difference_in_changes_between_members_as_percent_of_their_mean_size": null}}}, {"quantity": "the path's highest free energy above the separate reactants at 25 °C, in kJ/mol", "methods_and_checks": ["Each cluster is a free molecule, whose name gives the bond that breaks after a dash, or as atoms 1 and 2 of its SMILES, and one step's rate isn't a film's etch rate. The functionals' values are def2-TZVPD single points by PySCF 2.15.1, in SMD water unless another continuum is named, on B3LYP-D4's structures, which a learned potential proposed, and with B3LYP-D4's vibrations. Any CCSD(T) is Psi4 1.11's DLPNO, with MP2's correction to the basis limit and ωB97M-V's solvation. The separate reactants are the cluster alone, and the etchant with its waters, each at 1 mol/L but for water, which is pure. Every method's barrier is along the path whose top is the lowest found by ωB97M-V, though it may start from a minimum beside that path, and every method's highest free energy is on that same path, which needn't be the lowest by the other methods. These calculations missed their check against measurements. ωB97M-V's barriers are 13 kJ/mol (17%) off on average for molecules in water, and order 49 of 53 clearly different pairs rightly, but its differences are about as far off as the measured ones are large. Against films' etch rates it's 27 kJ/mol (30%) off for Si, Ge and their compounds, and 44 (54%) too low for metals' oxides. It orders only 24 of 35 clear pairs of films rightly, and wrongly makes nitride faster than silica in dilute HF, and Ge slower than Si in H₂O₂."], "members": [{"member": "Ge(SiH₃)₃–H", "ωB97M-V": 196.5, "PBE0-D3(BJ)": 187.9, "r²SCAN-D4": 181.5, "LC-ωPBE-D3(BJ)": 199.3, "CCSD(T)": 216.3, "ωB97M-V in C-PCM": 219.5}, {"member": "Ge(GeH₃)(SiH₃)₂–H", "ωB97M-V": 193.9, "PBE0-D3(BJ)": 184.1, "r²SCAN-D4": 177.2, "LC-ωPBE-D3(BJ)": 197.0, "ωB97M-V in C-PCM": 218.5}, {"member": "Ge(GeH₃)₂(SiH₃)–H", "ωB97M-V": 195.3, "PBE0-D3(BJ)": 187.0, "r²SCAN-D4": 176.1, "LC-ωPBE-D3(BJ)": 197.8, "ωB97M-V in C-PCM": 212.4}, {"member": "Ge(GeH₃)₃–H", "ωB97M-V": 197.5, "PBE0-D3(BJ)": 188.5, "r²SCAN-D4": 177.2, "LC-ωPBE-D3(BJ)": 199.7, "ωB97M-V in C-PCM": 211.3}], "agreement": {"margin": 4.0, "all methods": {"on_each_member's_sign": {"agree": 4, "disagree": 0}, "on_each_pair's_order": {"agree": 0, "disagree": 1, "too_close_to_tell": 5}}, "PBE0-D3(BJ) against ωB97M-V": {"on_each_member's_sign": {"agree": 4, "disagree": 0}, "on_each_pair's_order": {"agree": 0, "disagree": 0, "too_close_to_tell": 6}, "mean_difference": -8.93, "mean_absolute_difference_as_percent_of_the_mean_size": 4.6, "mean_absolute_difference_in_changes_between_members_as_percent_of_their_mean_size": null}, "r²SCAN-D4 against ωB97M-V": {"on_each_member's_sign": {"agree": 4, "disagree": 0}, "on_each_pair's_order": {"agree": 0, "disagree": 0, "too_close_to_tell": 6}, "mean_difference": -17.8, "mean_absolute_difference_as_percent_of_the_mean_size": 9.1, "mean_absolute_difference_in_changes_between_members_as_percent_of_their_mean_size": null}, "LC-ωPBE-D3(BJ) against ωB97M-V": {"on_each_member's_sign": {"agree": 4, "disagree": 0}, "on_each_pair's_order": {"agree": 0, "disagree": 0, "too_close_to_tell": 6}, "mean_difference": 2.65, "mean_absolute_difference_as_percent_of_the_mean_size": 1.4, "mean_absolute_difference_in_changes_between_members_as_percent_of_their_mean_size": null}, "ωB97M-V in C-PCM against ωB97M-V": {"on_each_member's_sign": {"agree": 4, "disagree": 0}, "on_each_pair's_order": {"agree": 0, "disagree": 0, "too_close_to_tell": 6}, "mean_difference": 19.6, "mean_absolute_difference_as_percent_of_the_mean_size": 10.0, "mean_absolute_difference_in_changes_between_members_as_percent_of_their_mean_size": null}}}, {"quantity": "the free energy of the whole reaction with the neutral reagent, between separate molecules with no explicit water at 25 °C, in kJ/mol", "methods_and_checks": ["Each cluster is a free molecule, whose name gives the bond that breaks after a dash, or as atoms 1 and 2 of its SMILES, and one step's rate isn't a film's etch rate. The functionals' values are def2-TZVPD single points by PySCF 2.15.1, in SMD water unless another continuum is named, on B3LYP-D4's structures, which a learned potential proposed, and with B3LYP-D4's vibrations. Any CCSD(T) is Psi4 1.11's DLPNO, with MP2's correction to the basis limit and ωB97M-V's solvation. The separate reactants are the cluster alone, and the etchant with its waters, each at 1 mol/L but for water, which is pure.", "Against eight measured equilibria, ωB97M-V's net reactions are 28 kJ/mol (109%) too favourable for the four in which HF replaces a borate's OH, and 6 (47%) off on average for the rest."], "members": [{"member": "Ge(SiH₃)₃–H", "ωB97M-V": 17.2, "PBE0-D3(BJ)": 22.4, "r²SCAN-D4": 12.1, "LC-ωPBE-D3(BJ)": 21.8, "CCSD(T)": 21.6, "ωB97M-V in C-PCM": 13.3}, {"member": "Ge(GeH₃)(SiH₃)₂–H", "ωB97M-V": 13.6, "PBE0-D3(BJ)": 18.9, "r²SCAN-D4": 8.5, "LC-ωPBE-D3(BJ)": 18.3, "CCSD(T)": 17.6, "ωB97M-V in C-PCM": 10.7}, {"member": "Ge(GeH₃)₂(SiH₃)–H", "ωB97M-V": 11.6, "PBE0-D3(BJ)": 17.0, "r²SCAN-D4": 6.2, "LC-ωPBE-D3(BJ)": 16.3, "CCSD(T)": 15.3, "ωB97M-V in C-PCM": 9.4}, {"member": "Ge(GeH₃)₃–H", "ωB97M-V": 9.2, "PBE0-D3(BJ)": 14.6, "r²SCAN-D4": 3.7, "LC-ωPBE-D3(BJ)": 13.9, "CCSD(T)": 12.6, "ωB97M-V in C-PCM": 7.8}], "agreement": {"margin": 4.0, "all methods": {"on_each_member's_sign": {"agree": 3, "disagree": 0, "too_close_to_tell": 1}, "on_each_pair's_order": {"agree": 1, "disagree": 0, "too_close_to_tell": 5}}, "PBE0-D3(BJ) against ωB97M-V": {"on_each_member's_sign": {"agree": 4, "disagree": 0}, "on_each_pair's_order": {"agree": 3, "disagree": 0, "too_close_to_tell": 3}, "mean_difference": 5.32, "mean_absolute_difference_as_percent_of_the_mean_size": 41.3, "mean_absolute_difference_in_changes_between_members_as_percent_of_their_mean_size": 2.7}, "r²SCAN-D4 against ωB97M-V": {"on_each_member's_sign": {"agree": 3, "disagree": 0, "too_close_to_tell": 1}, "on_each_pair's_order": {"agree": 3, "disagree": 0, "too_close_to_tell": 3}, "mean_difference": -5.27, "mean_absolute_difference_as_percent_of_the_mean_size": 40.9, "mean_absolute_difference_in_changes_between_members_as_percent_of_their_mean_size": 5.8}, "LC-ωPBE-D3(BJ) against ωB97M-V": {"on_each_member's_sign": {"agree": 4, "disagree": 0}, "on_each_pair's_order": {"agree": 3, "disagree": 0, "too_close_to_tell": 3}, "mean_difference": 4.68, "mean_absolute_difference_as_percent_of_the_mean_size": 36.2, "mean_absolute_difference_in_changes_between_members_as_percent_of_their_mean_size": 1.2}, "CCSD(T) against ωB97M-V": {"on_each_member's_sign": {"agree": 4, "disagree": 0}, "on_each_pair's_order": {"agree": 3, "disagree": 0, "too_close_to_tell": 3}, "mean_difference": 3.88, "mean_absolute_difference_as_percent_of_the_mean_size": 30.0, "mean_absolute_difference_in_changes_between_members_as_percent_of_their_mean_size": 12.7}, "ωB97M-V in C-PCM against ωB97M-V": {"on_each_member's_sign": {"agree": 4, "disagree": 0}, "on_each_pair's_order": {"agree": 1, "disagree": 0, "too_close_to_tell": 5}, "mean_difference": -2.6, "mean_absolute_difference_as_percent_of_the_mean_size": 20.2, "mean_absolute_difference_in_changes_between_members_as_percent_of_their_mean_size": 31.5}}}]}